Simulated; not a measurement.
{"formula": "Pt2Au7", "space_group": "P-62m", "property": "Bader charges", "method": {"name": "r²SCAN, with Bader's analysis of the density", "program": "our DFT code", "known_error": "In our tests on over 100 crystals, our DFT code's and VASP's mean charges of an element differed by 0.01 e in the median, and by about 0.3 e at most, in perchlorates, where our DFT code's match a calculation with all the electrons."}, "notes": ["A Bader charge is not an oxidation state: in a salt it's usually smaller, and in an alloy it also counts how the atoms share the space.", "Our own script averages the atoms' charges, and gives any maximum of the density on a bond between two like atoms of a non-metal or metalloid to those atoms.", "Electrons between the atoms, as in an electride, count as an atom's unless the density has a maximum there.", "The values leave out spin–orbit coupling."], "structure": {"cell": {"a": 7.965, "c": 2.812}, "sites": [["Pt", "2c", "1/3", "2/3", 0], ["Au", "1b", 0, 0, 0.5], ["Au", "3f", 0.3113, 0, 0], ["Au", "3g", 0.6388, 0, 0.5]], "relaxed_in": "r²SCAN", "starting_structure": "a calculated one from the Alexandria database"}, "values": {"mean_charges_e": {"Pt": -0.11, "Au": 0.03}, "mean_basin_volumes_Å3": {"Pt": 17.2, "Au": 17.2}}, "ground_state": {"method": "r²SCAN", "program": "our DFT code", "energy_above_hull_meV_per_atom": 68, "magnetic_order": "none"}, "run_times": {"this_property": ["Our DFT code, r²SCAN single point with Bader charges (9 atoms, 833 k-points): 31 s on 4 vCPUs (AMD EPYC)."]}}